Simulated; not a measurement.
{"formula": "Na3Mn2UTe6", "space_group": "C2/m", "property": "magnetic ground state among collinear orders", "method": {"name": "r²SCAN+rVV10", "program": "dft", "known_error": "On compounds of Ce, Yb and the actinides in our tests, it told rightly whether a magnet has a net moment or is an antiferromagnet in 29 of 41, and gave moments to 30 of 43 that have no magnetic order. Its competing phases and elements may have used any of our builds. Put on one zero, their energies agreed within 0.13 meV per atom in nine of ten, but about one magnetic run in fifty ended in another state."}, "notes": ["The moments are spins alone, and a site's is that within a sphere whose radius is about 0.4 of its atom's shortest bond.", "A label such as Te1 counts that element's sites, in the structure's order.", "The values with spin–orbit coupling rest on a further run, with no atom moved and the spins started along c. All the others leave it out. A small change in an actinide's spin doesn't show that the coupling matters little.", "The polarisation is averaged over about 0.1 eV.", "A partly filled 5f shell has several states in r²SCAN, and a calculation can end in one that is up to 0.1 eV per atom above the lowest, with another gap and another ranking of the magnetic orders. In our tests, r²SCAN's volumes for metals with moments on uranium ran from 4% too small to 7% too large.", "The moments on uranium are the spins alone, without the orbital moment, which opposes the spin and is usually as large or larger. The real moments on uranium, and their order, may be quite different, and in many such metals they vanish.", "r²SCAN+rVV10 can give a metal moments that are too large, or that the real one lacks, and can choose the wrong order."], "caution": "Some of these results are doubtful; see the notes after them.", "structure": {"cell": {"a": 7.333, "b": 12.674, "c": 7.796, "beta": 108.26}, "sites": [["Na", "2a", 0, 0, 0], ["Na", "4g", 0, 0.3378, 0], ["Mn", "4h", 0, 0.1677, 0.5], ["U", "2d", 0, 0.5, 0.5], ["Te", "4i", 0.2312, 0, 0.7217], ["Te", "8j", 0.2455, 0.3289, 0.7248]], "relaxed_in": "r²SCAN+rVV10", "starting_structure": "a calculated one from the Alexandria database"}, "values": {"magnetic_order": "ferromagnetic", "kind_of_order_is_decided_in_this_method": false, "net_moment_μB_per_formula_unit": 11.0, "magnetisation_T": 0.37, "site_moments_μB": {"Mn": 4.44, "U": 1.92, "Te1": -0.05, "Te2": -0.05}, "spin_polarisation_at_fermi_level_percent": 100, "whole_band_gap_of_the_insulating_spin_eV": 1.64, "with_spin_orbit": {"sizes_of_spin_moments_μB": {"Mn": 4.45, "U": 1.73}, "net_spin_moment_μB_per_formula_unit": 10.97}, "without_it_on_the_same_k_points": {"sizes_of_spin_moments_μB": {"Mn": 4.44, "U": 1.91}, "net_spin_moment_μB_per_formula_unit": 11.0}, "list_of_orders": [{"order": "parallel spins", "energy_meV_per_magnetic_atom": 0}, {"order": "spins opposed in none of the Mn–U pairs at 4.21 Å, none of the Mn–Mn pairs at 4.22 Å and half at 7.79 Å", "energy_meV_per_magnetic_atom": 0.6}, {"order": "spins opposed in none of the Mn–U pairs at 4.21 Å, none of the Mn–Mn pairs at 4.22 Å and all at 7.79 Å", "energy_meV_per_magnetic_atom": 1.1}, {"order": "spins opposed in all of the Mn–U pairs at 4.21 Å, all of the Mn–Mn pairs at 4.22 Å and none at 7.79 Å", "energy_meV_per_magnetic_atom": 14.9}]}, "ground_state": {"method": "r²SCAN+rVV10", "program": "dft", "energy_above_hull_meV_per_atom": 21}, "notes_on_the_results": {"notes": ["By their coarse meshes of k-points, the list's energies can be several meV off.", "The magnetic order is undecided, since the lowest states are too close to rank with confidence. One of them has opposed spins and no net moment, and the values are for another.", "This is the lowest state found from 15 collinear starts. The list's distances and energies, per Mn or U atom, are from rougher runs with fewer k-points, on the structure relaxed from parallel spins. With the full k-points, and relaxed only where that promised a gain, the best other state of short period (spins opposed in none of the Mn–U pairs at 4.21 Å, none of Mn–Mn at 4.22 Å and all at 7.79 Å) lies 1.3 meV per Mn or U atom higher. An order that turns over less often, as with two layers up and two down, or unevenly, as with one spin in four, lies closer to parallel spins, at +0.7 meV per Mn or U atom with the full k-points, but isn't counted as the best other state. The list leaves out further states, from +10.4 up.", "It is a half-metal, with its gap in the minority spin. DFT can miss strong correlation in the 5f bands of uranium, so the real states at the Fermi level may be quite different.", "The ground state's bands, in r²SCAN+rVV10, touch or overlap only slightly, and that functional can close a real gap.", "Spin–orbit coupling takes the ground state's density of states at the Fermi level from 0.11 to 0.07 per eV per atom."]}}